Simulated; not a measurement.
{"title": "Electromigration: the electrons' wind on Si as it jumps into a vacancy of Ni2Si", "method": "Plane-wave PAW DFT, at 570 eV with a Fermi–Dirac smearing of 0.1 eV and no spin–orbit coupling, in a cell of 96 sites at the cold lattice. r²SCAN relaxed this named jump's ends, from shaken starts, and its path, by a nudged elastic band of five images that also tried three routes to the side, and searched its start and top for lower electronic states. Other routes through the crystal weren't searched here. On a spline through that band, and with no further relaxation, 13 images gave self-consistent Hamiltonians on 5×5×5 k-points, which the program projected on s, p and d orbitals on 2×2×2. The highest energy is that of a parabola through the top three. The wind is from our own script, and not from that program. It sets each Hamiltonian into the infinite crystal, solves for the scattered waves at the Fermi level (broadened by 0.06 eV) to all orders, fills them as a current would with one relaxation time for all, and sums their work on the atom and its yielding neighbours. Between images it interpolates the Hamiltonians by a cubic, and takes more points of that wherever the force peaks. PBEsol, RPBE and LAK take the same path, scaled to each one's own volume of the crystal, and start from the same spin state. This is a jump in the bulk, whereas atoms in a thin line mostly move along its boundaries and faces. LAK's energies aren't given.", "our tests": "From cells of 64 sites to ones of 108 or 125, r²SCAN's K changed by 1 to 11% for the own atoms of Al, Cu and Mo, by 9 µΩ·cm (over half of a value near zero) for Rh's, and by 40% for Ni in NiAl. From about 100 sites to twice as many, it changed by 7% for that jump and by 4% for one of Al in CuAl2. Twice as many images changed it by 2% or less for Mn in Cu and Nb in Al3Nb, by 3 and 12 µΩ·cm (17% and nearly all, of values near zero) for Ir in IrAl and Rh in RhSi, and by 6 to 48% for Co in Cu, Rh, Ir, W and Co2Si, whose electronic state seems to switch on the way. A band of 11 images changed it by at most 5% in five crooked jumps, and twice the broadening raised Mo's by 11%. On unrelaxed jumps in PBEsol, a rough second route through the program's own linear response gave the force at the top within about 15% in Cu and Al and 35% in Mo. The single relaxation time is untested, and matters most where electrons and holes nearly cancel.", "lab check": "This method missed its lab check. Against 14 firmly measured effective charges times resistivities, nearly all in noble or simple metals, the main method had the wrong sign in 1 (sodium, whose cold cell distorted), and erred by a factor of 1.7 on average, with a wrong sign counted as tenfold. Against 14 less certain ones it had the wrong sign in 4, and the factor was 3.3. In transition metals its sign was wrong in 3 of 4. Most measurements include the direct force, and laboratories differ severalfold. We found none for Ru, Mo, Rh, Ir, W or a compound.", "host": {"formula": "Ni2Si", "structure": "δ phase", "space group": "Pnma (62)", "a, b and c in r²SCAN, Å": [4.929, 3.699, 7.012]}, "jump": {"sites": "from the Si site to another", "length, Å": 3.11, "in units of a, b and c": [-0.5, 0.0, 0.27], "its path, in r²SCAN": "With its copies this jump leads only along chains. By itself it then carries matter only that way, so K along the jump needn't be that of the drift."}, "result": {"about": "K is the current's work over the whole jump, divided by the jump's length, the charge e and the current density. It's negative where the atom is pushed along the electrons' flow, towards the anode, and K over the metal's resistivity is the wind's part of this jump's effective charge Z*. The field's direct force isn't in it. An element's measured Z* combines all the jumps that carry it through the crystal, and a solute's also has the flow of vacancies around it.", "the wind's coefficient K, in µΩ·cm, for a current along the jump": {"r²SCAN": 120, "PBEsol": 116, "RPBE": 113, "LAK": 122}, "K with the Fermi level 0.05 eV lower and higher, in r²SCAN": [113, 118], "direction": "As calculated, with the current along the jump, the wind pushes it against the electrons' flow in each method, and their range is 8% of their mean. K's real sign may be the opposite, since this method often had the wrong sign against the few, uncertain measurements in transition metals. This record's doubts may reach the sign too.", "K for other currents, over the jump's length in their direction, in r²SCAN": {"along a": 62, "along c": 217}, "the size of its mean force at 10 MA/cm², in r²SCAN, eV/µm": 0.12, "the highest energy over the start, with no current, eV": {"r²SCAN": 2.16, "PBEsol": 2.2, "RPBE": 1.9}, "rates": {"about": "The common logarithm of (kT/h) exp(−E/kT), per second, for this jump once the vacancy is there, with the highest energy as E. The prefactor is assumed, so it may be a power of ten or two off. In our tests, larger cells changed such barriers by up to 7%, or by up to about 2.5 powers of ten at 105 °C.", "105 °C": {"r²SCAN": -15.9, "PBEsol": -16.4, "RPBE": -12.4}, "400 °C": {"r²SCAN": -3.0, "PBEsol": -3.3, "RPBE": -1.1}}}, "along the path, in r²SCAN": {"the atom's progress along the jump at each image, Å": [0.12, 0.23, 0.39, 0.64, 0.95, 1.28, 1.62, 1.95, 2.28, 2.6, 2.85, 2.98, 3.05], "energy at each image, eV": [0.0, 0.07, 0.28, 0.69, 1.26, 1.81, 2.14, 2.06, 1.54, 0.81, 0.3, 0.08, 0.0], "K in each stretch between images, µΩ·cm (none where the atom advances under 0.08 Å, though the work there counts in the whole)": [83, 97, 117, 133, 140, 138, 121, 106, 101, 116, 198, null], "its nearest atoms in r²SCAN, Å": {"at the start": ["1 Ni at 2.27", "1 Ni at 2.28", "2 Ni at 2.29", "2 Ni at 2.35", "1 Ni at 2.44", "2 Ni at 2.45"], "at the top": ["1 Ni at 2.07", "2 Ni at 2.15", "1 Ni at 2.16"]}, "the whole defect's resistivity, µΩ·cm per at.%": {"by our script, with Ziman's formula, along the jump": {"at the start": 15.4, "at the middle image": 29.6}, "at the start, as a mean over directions": {"by that formula": 16.4, "by the program's own solver, in r²SCAN": 17.6}}}, "doubts": ["Some of these results are doubtful; see the notes after them."], "series": ["The electrons' wind on the host atoms in conductors for wiring"], "structures, in r²SCAN": {"crystal": {"primitive vectors, Å": [[0.0, -3.699, 0.0], [-4.9287, 0.0, 0.0], [0.0, 0.0, -7.0117]], "atoms, Å": ["Si -1.0332 -2.7742 -6.2098", "Si -3.8955 -0.9247 -0.8019", "Si -3.4975 -2.7742 -4.3077", "Si -1.4312 -0.9247 -2.7039", "Ni -0.2097 -2.7742 -1.4455", "Ni -4.719 -0.9247 -5.5661", "Ni -2.6741 -2.7742 -2.0603", "Ni -2.2546 -0.9247 -4.9514", "Ni -0.8422 -2.7742 -3.9257", "Ni -4.0865 -0.9247 -3.086", "Ni -3.3066 -2.7742 -6.5918", "Ni -1.6221 -0.9247 -0.4198"], "supercell, in primitive vectors": [[-2, 0, -1], [2, 0, -1], [0, -2, -1]]}, "the jump's two sites, Å": [[-1.0332, -2.7742, -6.2098], [-3.4975, -2.7742, -4.3077]], "the atom and its nearest at the start, from its first site": ["Si -0.123 0 0.035", "Ni 0.197 0 2.277", "Ni -2.381 0 -0.305", "Ni -0.622 1.844 -1.226", "Ni -0.622 -1.845 -1.226", "Ni 1.242 -1.824 0.623", "Ni 1.242 1.826 0.623", "Ni 0.81 0 -2.216", "Ni -1.232 -1.83 1.224", "Ni -1.231 1.83 1.225", "Ni 2.687 0 -0.383", "Si 2.445 0 1.899", "Ni -1.66 0 -2.836", "Si 2.072 1.844 -1.611", "Si 2.071 -1.844 -1.611", "Si -0.015 -3.681 0.011", "Si -0.014 3.682 0.011", "Si -2.891 1.836 -1.574", "Si -2.891 -1.837 -1.574", "Si -0.481 -1.82 3.462", "Si -0.482 1.82 3.463"], "the atom and its nearest at the top, from its first site": ["Si -1.392 -0.001 1.033", "Ni -2.595 0.001 -0.651", "Ni -1.139 -2.098 1.433", "Ni -1.14 2.098 1.432", "Ni 0.279 0 2.398", "Ni -0.648 -1.725 -1.093", "Ni -0.647 1.724 -1.093", "Ni -3.625 -1.881 0.623", "Ni -3.624 1.882 0.622", "Ni -1.623 -0.001 4.167", "Ni -3.045 -1.793 3.086", "Ni -3.043 1.793 3.086", "Ni 1.255 -1.82 0.715", "Ni 1.254 1.82 0.715", "Si -0.341 -1.861 3.587", "Si -0.343 1.86 3.586", "Ni -4.653 0 2.227", "Si -4.869 0 -0.025", "Si -2.862 -1.916 -1.706", "Si -2.862 1.916 -1.707"]}, "notes_on_the_results": {"doubts": ["Even the cell's outer half moves by 0.06 Å (rms), so the strain fills the cell. "]}, "run_times": ["r²SCAN relaxation of the perfect crystal (12 atoms): 24 s on 8 vCPUs (AMD EPYC).", "r²SCAN relaxations and nudged elastic band in the DFT code (95 atoms): 2,691 s on 16 vCPUs (AMD EPYC).", "r²SCAN single points along a jump, with their models in local orbitals, in the DFT code (95 atoms): 7,814 s on 32 vCPUs (Intel Xeon).", "PBEsol stresses of the perfect crystal, for its volume, in the DFT code (12 atoms): 58 s on 8 vCPUs (AMD EPYC).", "PBEsol single points along a jump, with their models in local orbitals, in the DFT code (95 atoms): 2,536 s on 32 vCPUs (Intel Xeon).", "RPBE stresses of the perfect crystal, for its volume, in the DFT code (12 atoms): 58 s on 8 vCPUs (AMD EPYC).", "RPBE single points along a jump, with their models in local orbitals, in the DFT code (95 atoms): 3,752 s on 32 vCPUs (AMD EPYC 9755).", "LAK stresses of the perfect crystal, for its volume, in the DFT code (12 atoms): 73 s on 8 vCPUs (AMD EPYC).", "LAK single points along a jump, with their models in local orbitals, in the DFT code (95 atoms): 5,379 s on 32 vCPUs (AMD EPYC 9755).", "r²SCAN residual resistivity in the DFT code (95 atoms): 270 s on 16 vCPUs (AMD EPYC)."]}